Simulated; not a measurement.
{"formula": "Co4NiRhIr2", "space_group": "P4/mmm", "property": "relaxed structure and formation energy", "method": {"name": "r²SCAN", "program": "dft", "known_error": "On magnetic metals in our tests, it missed measured formation enthalpies by 0.08 eV per atom and volumes by 2% on average. Its competing phases and elements may have used any of our builds. Put on one zero, their energies agreed within 0.13 meV per atom in nine of ten, but about one magnetic run in fifty ended in another state."}, "notes": ["A learned potential took the relaxation's first steps, and DFT finished it. No distortion of lower symmetry was looked for, except any that an order of spins or orbitals brings, so the crystal may be unstable against one.", "The values with spin–orbit coupling rest on a further run, with no atom moved and the spins started along c. All the others leave it out.", "The hull is built from a list of measured and predicted phases of these elements, in the same method. Most of those were relaxed by a learned potential and then loosely by DFT, which in a few left the potential's cell as it was.", "In our tests the cohesive energies of 22 transition metals missed by 0.4 eV per atom on average, and a compound carries its elements' errors in proportion.", "The states at the Fermi level are averaged over about 0.1 eV.", "A label such as Ir1 counts that element's sites, in the structure's order.", "Our list of phases has no other structure of this formula, so none was compared.", "r²SCAN puts the magnetic metals Cr, Fe and Co too low in energy beside many of their compounds, so one that has been made can seem unstable, most of all where that element is among its competing phases. In our tests, the formation energies of CoSb, Co₂P, Zr₂Co, HfCo₂, FeGe, FeSi and Cr₃Si lay about 0.1 to 0.2 eV per atom above measured ones, but those of Pt's alloys with Cr or Fe (CrPt₃, FePt, FePt₃ and Fe₃Pt) lay about as far below.", "The magnetic orders were compared without spin–orbit coupling, which is strong on Rh and Ir, and can change which is lowest.", "r²SCAN can give a metal moments that are too large, or that the real one lacks, and can choose the wrong order."], "values": {"formation_energy_eV_per_atom": 0.038, "energy_above_hull_meV_per_atom": 59, "cohesive_energy_eV_per_atom": 5.37, "band_gap_eV": 0.0, "states_at_fermi_level_per_eV_per_atom": 0.78, "unenhanced_sommerfeld_coefficient_mJ_per_K2_per_mol_of_atoms": 1.84, "density_g_per_cm3": 13.08, "volume_Å3_per_atom": 12.41, "magnetic_order": "ferromagnetic", "kind_of_order_is_decided_in_this_method": true, "net_moment_μB_per_formula_unit": 11.74, "formation_energy_with_spin_orbit_eV_per_atom": 0.036, "band_gap_with_spin_orbit_eV": 0.0, "states_at_fermi_level_with_spin_orbit_per_eV_per_atom": 0.78, "dimensions_of_bonding": 3, "is_polar": false, "nearest_neighbours_Å": {"Co–Ir": 2.56, "Co–Ni": 2.56, "Co–Rh": 2.61}, "neighbours": {"Co": "2 Ni at 2.56 Å, 4 Ir (2 at 2.56 and 2 at 2.61 Å), 2 Rh at 2.61 Å and 4 Co at 2.64 Å [cuboctahedron]", "Ni": "8 Co at 2.56 Å and 4 Ir at 2.64 Å [cuboctahedron]", "Rh": "8 Co at 2.61 Å and 4 Ir at 2.64 Å [cuboctahedron]", "Ir1": "8 Co at 2.61 Å and 4 Rh at 2.64 Å [cuboctahedron]", "Ir2": "8 Co at 2.56 Å and 4 Ni at 2.64 Å [cuboctahedron]"}, "shortest_distances_of_other_pairs_Å": {"Ni–Ni": 3.73, "Rh–Rh": 3.73, "Ir–Ir": 3.73}, "lowest_mixture_of_other_formulas": [{"formula": "Co3Ni", "space_group": "P6_3/mmc", "share_of_atoms": 0.5, "formation_energy_eV_per_atom": -0.021, "structure_is_from": "the Materials Project"}, {"formula": "RhIr2", "space_group": "Immm", "share_of_atoms": 0.375, "formation_energy_eV_per_atom": -0.027, "structure_is_from": "Alexandria"}, {"formula": "Co", "share_of_atoms": 0.125}], "energy_above_that_mixture_meV_per_atom": 59}, "structure": {"cell": {"a": 3.727, "c": 7.146}, "sites": [["Co", "4i", 0, 0.5, 0.2447], ["Ni", "1a", 0, 0, 0], ["Rh", "1d", 0.5, 0.5, 0.5], ["Ir", "1b", 0, 0, 0.5], ["Ir", "1c", 0.5, 0.5, 0]], "relaxed_in": "r²SCAN", "before_relaxation": {"source": "a calculated one from the Alexandria database", "space_group": "P4/mmm", "cell": {"a": 3.714, "c": 7.188}, "sites": [["Co", "4i", 0, 0.5, 0.2446], ["Ni", "1a", 0, 0, 0], ["Rh", "1d", 0.5, 0.5, 0.5], ["Ir", "1b", 0, 0, 0.5], ["Ir", "1c", 0.5, 0.5, 0]]}}, "notes_on_the_results": {"notes": ["The formation energy is relative to ferromagnetic fcc Co (lower in r²SCAN than its usual form), ferromagnetic fcc Ni, fcc Rh and fcc Ir."]}, "run_times": {"relaxation_and_ground_state": ["The learned potential PET-OMat, first guess at the structure, which DFT may not use (8 atoms): 9 s on 4 vCPUs (Intel Xeon).", "r²SCAN single point, 26 runs (8 atoms): from 9 s (384 k-points, light settings) to 1.9 min (968 k-points, spin-polarised) on 4 vCPUs (Intel Xeon), summing to 16 min.", "r²SCAN single point, 10 runs (16 atoms, spin-polarised, light settings): from 10 s to 35 s (both of those: 192 k-points) on 16 vCPUs, summing to 3.5 min.", "r²SCAN relaxation, 5 runs (8 atoms, 384 k-points, spin-polarised): from 10 s to 27 s (both of those: 6 steps) on 16 vCPUs, summing to 90 s.", "r²SCAN single point with band energies (8 atoms, 968 k-points, bands at 214 k-points, spin-polarised): 16 s on 16 vCPUs (AMD EPYC).", "r²SCAN single point with density of states (8 atoms, 216 k-points, 1,728-point k-mesh for the density of states, spin-polarised): 11 s on 16 vCPUs (AMD EPYC).", "r²SCAN+SOC single point with density of states (8 atoms, 216 k-points, 1,728-point k-mesh for the density of states): 44 s on 16 vCPUs (Intel Xeon).", "Together these used 2.7 vCPU-hours."]}}